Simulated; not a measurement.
{"step": "a step that breaks Si117–H209 and forms Si105–Si117 and O183–H209, which the search gave in place of Si–H–Si → Si–Si + H on a nearby anion, in a cell of charge +1", "site": "a vacancy of O", "place": "2.0 Å into the amorphous SiO₂ from interface 1, strained Si₀.₇₅Ge₀.₂₅(001) under SiO₂", "stack": "SiO₂ on strained Si₀.₇₅Ge₀.₂₅(001)", "model": "The clean cell has 208 atoms and is 10.9 × 10.9 Å in the plane. It repeats 18 Å of Si₀.₇₅Ge₀.₂₅ and 12 Å of amorphous SiO₂, with no vacuum. In the plane the Si₀.₇₅Ge₀.₂₅ has r²SCAN's lattice constant of Si (a = 5.444 Å). The alloy is ordered, but its atoms that bond to the film's anions are all Si, and so are those that bear H. Its band edges are those of a 16-atom cell of another order, which in r²SCAN lay within 0.06 eV (about 10% of the gap) of the mean of six random 64-atom ones. The film is one small, fully bonded network of about 2.2 g/cm³, which stands in for the glass. The channel's atoms with one, two and three bonds to O number 2, 5 and 2 at interface 1, and 2, 5 and 0 at interface 2. The cell has the bonds of a model of SiO₂ on Si(001). That is one of 48 networks that were annealed by switching bonds under a model of springs, with six H atoms on chosen sorts of site. The learned potential PET-MAD relaxed the lowest, and r²SCAN chose among eight for a low energy, a clean gap, a small field in the channel and a usual density. The cell was aged until 47 anneals and pushes with PET-MAD proposed nothing that r²SCAN put 0.01 eV lower. r²SCAN then relaxed its atoms and its period. A real interface has many local structures, and this is only one. The disorder of so small a cell leaves a built-in field of about 0.5 V/nm in the film, in HSE06, which shifts its levels with depth. The alloy's order has two planes of pure Si and two of half Ge in turn, which a trend with depth will follow. The three planes beside interface 2 have no Ge.", "method": "Plane-wave PAW DFT in our DFT code, with waves that fade out about a cutoff of 510 eV and end at 561, the one k-point (¼, ¼, ¼) and 0.01 eV of Gaussian smearing. A model of springs sketched routes for this step, with its possible partners and the sides from which they meet. PET-MAD and another learned potential followed those, and proposed 8 routes. The meta-GGA r²SCAN took a single point at each one's top, and relaxed the ends of each, with all atoms free in a fixed lattice. It ran a climbing-image nudged elastic band of five inner images on 2 of them, and the one with about the lowest top is given, with a preference for the named bonds and for low ends. The screened hybrid HSE06 then relaxed that route's ends and band again. The values in the double range-separated hybrid HISS are single points on HSE06's structures. A charge's periodic images are removed by this study's own solution of Komsa and Pasquarello's model for layered dielectrics. A band edge is the bulk's in the same functional, lined up by the potential in its layer. Every functional's start, top and end were solved with a search for lower electronic states. This is one step at one site of one model, and another mechanism can be lower. The energies have no vibrations, tunnelling or temperature.", "known_errors": "Against 10 measured activation energies of H₂'s reaction with dangling bonds and of the H's loss, with zero-point terms, HSE06 was 0.35 eV off on average (16% of their size). That missed our marks, but beat predicting no change between like cases. The others' mean misses were: HISS 0.36 eV (17%), r²SCAN 0.39 eV (18%). At the Si and Ge of a channel, its barriers counted from H₂ in the gas were on average 0.33 eV too low (21%), and its energies to free an H atom 0.48 eV too high (18%). Some of the measured barriers count from H₂ dissolved in the oxide, which could move that first error by 0.1 eV (6%) either way. Those are all in Si, SiGe, SiC or SiO₂, and no other material's, passivant's or step's energy was checked. In 162 cases drawn at random, a wider search from another seed found a top over 0.1 eV lower in r²SCAN for 11, by up to 1.05 eV (65% of its barrier). In 124 cases, VASP's r²SCAN barrier on the same structures differed by 0.01 eV on average (0.9%).", "notes": ["The path was begun for the named step, so a more direct one between these ends can be much lower.", "In HSE06 and r²SCAN the step between the relaxed ends differs from its name, as Si105–H209 is parted at both ends.", "In HSE06 and r²SCAN H209 starts on Si117 alone, and not midway in a bond.", "In r²SCAN another route's end, with the products placed otherwise, lies 0.35 eV under this one's, so the barrier from there is that much higher."], "conventions": "The reaction energy is the end's less the start's. Each is this route's own local minimum, with the reactants or the products side by side, and their lowest form can lie well under it. Atoms keep their numbers in the clean stack, but for added ones and the site's own H, which follow those, and z runs across the layers. Each near atom is given in one periodic image, so a bond may cross the cell's edge. An IAO charge is an atom's charge in our DFT code's intrinsic atomic orbitals. This thin cell's gap is wider than the bulk's, so it can hold a carrier on atoms that it would leave in a thick layer.", "bonds_in_HSE06": {"broken": ["Si117–H209"], "formed": ["Si105–Si117", "O183–H209"]}, "barrier_eV": {"HSE06": 2.71, "HISS": 3.01, "r²SCAN": 2.71}, "reverse_barrier_eV": {"HSE06": 1.75, "HISS": 1.89, "r²SCAN": 1.63}, "reaction_energy_eV": {"HSE06": 0.96, "HISS": 1.12, "r²SCAN": 1.07}, "agreement_of_the_functionals": {"spread_of_the_barrier": "0.30 eV, or 11% of HSE06's barrier", "all_give_the_reaction_energy_one_sign": true}, "paths": {"HSE06": {"distance_along_it_angstrom": [0.0, 0.6, 1.29, 2.02, 2.73, 3.59, 4.32], "uncorrected_energy_eV": [0.0, 0.07, 0.79, 2.66, 1.27, 0.93, 0.91], "lengths_angstrom": {"Si105–Si117": [3.29, 3.18, 2.94, 2.69, 2.48, 2.45, 2.46], "Si105–H209": [1.96, 1.82, 1.82, 2.34, 3.0, 3.53, 3.73], "Si117–H209": [1.56, 1.58, 1.66, 1.71, 2.16, 2.37, 2.4], "O183–H209": [2.51, 2.43, 2.04, 1.31, 0.98, 0.98, 0.98]}}, "r²SCAN": {"distance_along_it_angstrom": [0.0, 0.67, 1.28, 2.01, 2.71, 3.55, 4.27], "uncorrected_energy_eV": [0.0, 0.1, 0.84, 2.66, 1.36, 1.03, 1.02], "lengths_angstrom": {"Si105–Si117": [3.28, 3.15, 2.94, 2.67, 2.48, 2.45, 2.46], "Si105–H209": [1.94, 1.8, 1.87, 2.38, 3.03, 3.55, 3.75], "Si117–H209": [1.56, 1.59, 1.65, 1.72, 2.17, 2.38, 2.41], "O183–H209": [2.52, 2.41, 2.04, 1.32, 0.98, 0.98, 0.99]}}}, "hydrogen's_vibrations_in_r²SCAN": {"moving_atoms_with_all_others_held": ["H209"], "harmonic_modes_per_cm": {"start": [784, 993, 1693], "top": ["1457i", 658, 1605], "end": [490, 1192, 3324]}, "zero_point_energy_to_add_eV": {"barrier": {"H": -0.075, "D": -0.053}, "reverse_barrier": {"H": -0.17, "D": -0.12}, "reaction_energy": {"H": 0.095, "D": 0.067}}}, "rates": {"about": "Estimates as (kT/h) exp(−barrier/kT), with any zero-point term above, and with no entropy or tunnelling. They are for atoms that already lie as at that end, so the supply of a reactant isn't in them. A barrier under 0.15 eV has none, nor has a path with no top between its ends, or an end that is held or that lies over a dip. The isotope ratio is from the harmonic partition functions of the modes above. An error of 0.1 eV is a factor of 18 at 125 °C, and of 6 at 400 °C.", "forward at 125 °C": {"log10_per_second": {"HSE06": -20.4, "HISS": -24.2, "r²SCAN": -20.4}, "spread_in_decades": 3.8, "rate_over_that_with_D_for_every_moving_H": 1.9}, "forward at 400 °C": {"log10_per_second": {"HSE06": -6.6, "HISS": -8.8, "r²SCAN": -6.6}, "spread_in_decades": 2.2, "rate_over_that_with_D_for_every_moving_H": 1.6}, "reverse at 125 °C": {"log10_per_second": {"HSE06": -7.1, "HISS": -8.9, "r²SCAN": -5.6}, "spread_in_decades": 3.3, "rate_over_that_with_D_for_every_moving_H": 4.5}, "reverse at 400 °C": {"log10_per_second": {"HSE06": 1.3, "HISS": 0.3, "r²SCAN": 2.2}, "spread_in_decades": 1.9, "rate_over_that_with_D_for_every_moving_H": 2.6}}, "electrons_in_HSE06": {"gap of Si₀.₇₅Ge₀.₂₅, eV": 0.91, "start": {"iao_charges": {"H209": -0.22, "Si117": 1.69, "Si105": 0.8, "O183": -0.9}, "localised orbitals over the valence edge of Si₀.₇₅Ge₀.₂₅": [{"eV": 0.82, "spin": "both", "filling": 0.0, "largest_shares": {"Si105": 0.28, "H209": 0.13, "Si100": 0.05, "Si117": 0.05}}]}, "top": {"iao_charges": {"H209": 0.27, "Si117": 1.52, "Si105": 0.51, "O183": -0.83}, "localised orbitals over the valence edge of Si₀.₇₅Ge₀.₂₅": [{"eV": 1.0, "spin": "both", "filling": 0.0, "largest_shares": {"H209": 0.16, "Si117": 0.11, "Si105": 0.1, "Ge103": 0.04}}]}, "end": {"iao_charges": {"H209": 0.44, "Si117": 1.36, "Si105": 0.49, "O183": -0.74}}}, "ends_in_HSE06": {"start": [{"atom": "H209", "bonds_angstrom": {"Si117": 1.559}}, {"atom": "Si117", "bonds_angstrom": {"H209": 1.559, "O198": 1.591, "O183": 1.6, "O206": 1.608}, "bond_angles_degrees": [103.9, 105.1, 110.3, 110.4, 111.2, 115.3]}, {"atom": "Si105", "bonds_angstrom": {"O174": 1.618, "Si100": 2.276, "Ge103": 2.38}, "bond_angles_degrees": [109.2, 119.2, 120.9]}, {"atom": "O183", "bonds_angstrom": {"Si117": 1.6, "Si126": 1.635}, "bond_angles_degrees": [134.4]}], "end": [{"atom": "H209", "bonds_angstrom": {"O183": 0.981}}, {"atom": "Si117", "bonds_angstrom": {"O198": 1.605, "O206": 1.626, "O183": 1.81, "Si105": 2.461}, "bond_angles_degrees": [95.6, 97.8, 106.2, 108.4, 120.2, 127.1]}, {"atom": "Si105", "bonds_angstrom": {"O174": 1.676, "Si100": 2.328, "Ge103": 2.419, "Si117": 2.461}, "bond_angles_degrees": [86.8, 99.0, 108.3, 114.1, 115.2, 129.1]}, {"atom": "O183", "bonds_angstrom": {"H209": 0.981, "Si126": 1.76, "Si117": 1.81}, "bond_angles_degrees": [110.2, 115.4, 134.4]}]}, "near_atoms_in_HSE06_angstrom": {"start": {"H209": [1.17, 0.16, -0.26], "O183": [-0.56, -0.19, 1.53], "Si117": [0.96, 0.26, 1.29], "Si105": [1.83, 1.3, -1.71], "O206": [1.28, 1.79, 1.63], "Si126": [-1.29, -1.35, 2.43], "O198": [1.95, -0.73, 2.04], "O190": [-2.51, -0.2, -1.68], "O208": [-0.57, -1.79, -2.46], "O174": [2.32, 2.4, -0.64], "O166": [-2.03, -2.46, 1.53], "O204": [-3.46, 0.74, 0.53], "Si100": [0.26, 2.23, -3.08], "O168": [-0.13, -2.13, 3.23], "Si135": [2.02, 3.01, 0.84], "H106": [-0.58, 3.14, -2.26], "O147": [-2.25, -0.68, 3.52], "Si131": [-3.87, 0.26, -0.95], "Ge103": [3.34, -0.31, -2.6], "Si137": [3.44, -1.32, 2.32], "Si134": [-3.58, 2.04, 1.49], "O145": [-2.84, 1.77, 2.89], "O201": [4.17, -1.11, 0.88], "O192": [-2.93, 3.37, 0.85], "Si125": [4.42, -1.42, -0.7], "Si121": [-2.95, 0.67, 4.07], "Ge93": [1.98, 3.5, -4.23], "O144": [4.73, 3.47, -2.47]}, "top, those over 0.1 Å from the start": {"H209": [0.0, 0.0, 0.0], "O183": [-0.4, -0.21, 1.23], "Si117": [1.18, 0.34, 1.19], "Si105": [1.58, 1.06, -1.36], "O206": [1.41, 1.82, 1.75], "Si126": [-1.22, -1.3, 2.28], "O198": [2.06, -0.74, 1.94], "O174": [2.22, 2.4, -0.6], "O166": [-1.99, -2.39, 1.4], "Si100": [0.27, 2.13, -2.97], "O168": [-0.09, -2.03, 3.15], "H106": [-0.65, 3.04, -2.24], "O147": [-2.13, -0.49, 3.3], "Ge103": [3.24, -0.31, -2.5], "Si137": [3.53, -1.35, 2.31], "O145": [-2.94, 1.9, 2.9], "O201": [4.3, -1.17, 0.9], "Ge93": [1.92, 3.45, -4.15]}, "end, those over 0.1 Å from the start": {"H209": [-1.28, 0.13, 0.69], "O183": [-0.58, -0.25, 1.27], "Si117": [1.1, 0.31, 0.9], "Si105": [1.68, 1.06, -1.37], "O198": [1.89, -0.78, 1.79], "O204": [-3.3, 0.75, 0.54], "Si100": [0.34, 2.11, -2.96], "O168": [-0.06, -2.04, 3.2], "H106": [-0.59, 3.02, -2.23], "O147": [-2.2, -0.58, 3.42], "Si137": [3.37, -1.31, 2.24]}}, "other_routes_in_r²SCAN": ["Its top lies 0.04 eV over the given one's, and in it Si105–H209 doesn't change as named."], "run_times": ["r²SCAN relaxation in our DFT code (208 atoms): 37 s on 16 vCPUs (AMD EPYC).", "r²SCAN single point with a search for lower states in our DFT code, 4 runs (208 atoms): 69 to 164 s each on 16 vCPUs (AMD EPYC, Intel Xeon, Intel Xeon 6975P-C).", "sketches of the reaction's routes from a model of springs: 3 s on 2 vCPUs (Intel Xeon).", "searches for saddles and their ends with a learned potential, and not DFT (208 atoms): 16 s on one shared H100.", "r²SCAN single point in our DFT code, 8 runs (208 atoms): 22 to 136 s each on 16 vCPUs (AMD EPYC, AMD EPYC 9755, Intel Xeon).", "r²SCAN relaxation of a reaction's end in our DFT code, 15 runs (208 atoms): 74 to 249 s each on 16 vCPUs (AMD EPYC, AMD EPYC 9755, Intel Xeon, Intel Xeon Platinum 8375C).", "search of the reaction's routes with the learned potential PET-MAD (208 atoms): 656 s on 16 vCPUs (AMD EPYC).", "r²SCAN elastic band in our DFT code, 2 runs (208 atoms): 841 to 865 s each on 16 vCPUs (AMD EPYC 9755, Intel Xeon 6975P-C).", "HSE06 relaxation in our DFT code (208 atoms): 221 s on 16 vCPUs (AMD EPYC).", "HSE06 single point with a search for lower states in our DFT code (208 atoms): 34 s on one H100.", "HSE06 relaxation of a reaction's end in our DFT code, 2 runs (208 atoms): 207 to 281 s each on 16 vCPUs (Intel Xeon).", "HSE06 elastic band in our DFT code (208 atoms): 1,641 s on 32 vCPUs (AMD EPYC).", "HSE06 single point with a search for lower states in our DFT code, 3 runs (208 atoms): 460 to 862 s each on 32 vCPUs (AMD EPYC, Intel Xeon).", "HISS single point with a search for lower states in our DFT code, 3 runs (208 atoms): 402 to 1,163 s each on 32 vCPUs (AMD EPYC, Intel Xeon).", "HISS single point with a search for lower states in our DFT code (208 atoms): 58 s on one H200.", "r²SCAN displacements of hydrogen in our DFT code, 3 runs (208 atoms): 163 to 289 s each on 16 vCPUs (AMD EPYC, AMD EPYC 9755, Intel Xeon)."]}